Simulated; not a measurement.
{"formula": "K2Se2", "space_group": "P-62m", "property": "effective masses", "method": {"name": "r²SCAN+rVV10 without spin–orbit coupling or phonons, as the bare bands' conductivity masses, averaged over each edge's carriers at 300 K", "program": "The DFT code and BoltzTraP2 26.3.1", "known_error": "In our tests against HSE06 with spin–orbit coupling, r²SCAN's mean masses were 8% off for the electrons of 12 semiconductors and 13% off for the holes of nine, which were mostly too light."}, "notes": ["A carrier's mass is the harmonic mean over directions.", "The distance to the next band is the least at one k-point, among the states within 0.1 eV of the edge.", "Spin–orbit coupling splits a degenerate valence top, and can make the holes' density-of-states mass lighter."], "caution": "The crystal's structure or ground state is in some doubt; see the notes after the results.", "structure": {"cell": {"a": 8.842, "c": 5.995}, "sites": [["K", "3f", 0.3146, 0, 0], ["K", "3g", 0.6489, 0, 0.5], ["Se", "2e", 0, 0, 0.2994], ["Se", "4h", "1/3", "2/3", 0.2019]], "relaxed_in": "r²SCAN+rVV10", "starting_structure": "a calculated one from the Materials Project"}, "values": {"electron_mass_mₑ": 0.38, "electron_masses_by_direction_mₑ": {"in the ab plane": 2.7, "along c": 0.14}, "electron_density_of_states_mass_mₑ": 0.9, "effective_density_of_conduction_states_at_300_K_per_cm3": 2.2e+19, "conduction_bottom_at": "A", "distance_to_the_next_conduction_band_eV": 0.13, "hole_mass_mₑ": 1.7, "hole_masses_by_direction_mₑ": {"in the ab plane": 3.0, "along c": 0.89}, "hole_density_of_states_mass_mₑ": 2.9, "effective_density_of_valence_states_at_300_K_per_cm3": 1.2e+20, "valence_top_at": "Γ", "distance_to_the_next_valence_band_eV": 0.0}, "ground_state": {"method": "r²SCAN+rVV10", "program": "dft", "energy_above_hull_meV_per_atom": 0, "magnetic_order": "none"}, "notes_on_the_results": {"notes": ["Two bands meet at the valence top.", "The remaining notes are on the crystal's structure and ground state.", "At its size, the gap in r²SCAN+rVV10 is typically 20 to 40% too narrow, by our tests, and can be under half the real one."]}, "run_times": {"this_property": ["r²SCAN+rVV10 single point with band energies (12 atoms, 36 k-points, bands at 20 k-points): 27 s on 4 vCPUs (AMD EPYC).", "r²SCAN+rVV10 single point with band energies, 5 runs (12 atoms, 36 k-points): from 24 s (bands at 123 k-points) to 39 s (bands at 320 k-points) on 16 vCPUs (AMD EPYC), summing to 2.6 min.", "BoltzTraP2, band interpolation and Boltzmann transport (12 atoms, 9 bands, 546 irreducible k-points): 18 s on 4 vCPUs (AMD EPYC).", "Together these used 44 vCPU-minutes."]}}